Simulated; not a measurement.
{"material": "amorphous Hf₀.₅In₀.₅O₁.₅N₀.₁₇ on 4H-SiC", "family": "amorphous insulators on GaN and silicon carbide", "design": {"channel": "4H-SiC", "host": "Hf", "guest": "In", "share": 0.5, "nitrogen": 0.1}, "what": "one cell of amorphous Hf₀.₅In₀.₅O₁.₅N₀.₁₇", "formula": "Hf21In21N7O63", "method": "Quenched from the melt with the learned potential PET-MAD, which also gave the vibrations, and relaxed with its cell in r²SCAN (our DFT code). The gap with vibrations is from one snapshot, so its difference from the gap at rest is noisy. A gap is at Γ. It passes over one filled level for every 20 anions, and up to as many empty ones that are spread over fewer than ten atoms. The optical permittivity is from r²SCAN in VASP.", "check_against_measurements": {"summary": "Barriers for holes were compared with 18 photoemission values from three groups, mostly of simple oxides on GaN. A change of insulator within one group's values was 0.63 eV off, against 1.03 eV for predicting no change, but among the metal oxides alone it was hardly better than predicting no change. Barriers for electrons failed the same check (1.6 eV off, no better than no change), and oxynitrides, the interface's own dipole and the other properties are unchecked.", "properties": {"barrier for holes": {"bar": "missed, with an error in a change of 0.63 eV, where 0.5 was allowed and predicting no change gives 1.03", "least_change_taken_as_resolved": "0.65 eV"}}, "failed": {"barrier for electrons": "an error in a change of 1.63 eV, against a bar of 0.50 and 1.60 for predicting no change"}}, "known_limit": "Against 12 measured cases on GaN and SiC, ten of this method's conduction edges were within about 0.8 eV, as often high as low. MgO's was about 3 eV too low, and that of an oxide of Al and Ti 1.5 eV too high. So a change in the barrier for electrons between insulators was no better than predicting none.", "caveats": ["By our own rule, a cell is partly crystallised if its cations' strongest Bragg peak is over half a perfect crystal's. Glassy ones have 0.15 to 0.4 of it, and some lie between.", "The hybrid's gaps of these glasses can miss those of real films by about 2 eV either way. Silica's is 9.9 eV against a measured 8.9 (Afanas'ev and Stesmans, 2000), and MgO's barriers on GaN are 2.3 eV for holes and 0.1 for electrons, against a measured 1.2 and 2.8 (Supardan and colleagues, 2019)."], "quench_ps": 13.8, "partly_crystallised": false, "density_g_cm3": 7.481, "optical_permittivity_zz": 4.257, "gap_ev": {"r2scan": 2.172, "hse06": 3.051, "dielectric_dependent_pbe0": 3.656, "dielectric_dependent_pbe0_with_vibrations": 3.596}, "cations": {"Hf": {"anions_around": 6.19, "median_bond_angstrom": 2.102}, "In": {"anions_around": 4.857, "median_bond_angstrom": 2.131}}, "largest_force_left_ev_angstrom": 0.058, "structure_from_learned_potential": {"lattice_angstrom": [[11.745, 0.0, 0.0], [0.0, 11.745, 0.0], [0.0, 0.0, 11.745]], "sites_fractional": [["Hf", 0.8965, 0.4889, 0.7924], ["O", 0.714, 0.683, 0.264], ["In", 0.0418, 0.9133, 0.257], ["O", 0.8927, 0.6489, 0.8693], ["In", 0.3638, 0.3375, 0.3695], ["Hf", 0.0202, 0.7379, 0.7947], ["Hf", 0.1918, 0.3252, 0.8552], ["O", 0.0638, 0.0098, 0.665], ["O", 0.0954, 0.2187, 0.5373], ["N", 0.7617, 0.2432, 0.5331], ["O", 0.2461, 0.2192, 0.3148], ["In", 0.682, 0.2781, 0.3774], ["In", 0.274, 0.0884, 0.1686], ["O", 0.4914, 0.0266, 0.4496], ["O", 0.4414, 0.8951, 0.6019], ["O", 0.6716, 0.8777, 0.3925], ["O", 0.1325, 0.6651, 0.9086], ["In", 0.2971, 0.5782, 0.9277], ["O", 0.3575, 0.9898, 0.2869], ["Hf", 0.1874, 0.1338, 0.659], ["O", 0.4351, 0.7962, 0.3689], ["O", 0.9341, 0.3242, 0.0944], ["Hf", 0.6094, 0.6161, 0.6696], ["Hf", 0.2072, 0.8073, 0.9962], ["O", 0.6656, 0.2281, 0.7592], ["O", 0.3634, 0.4591, 0.4965], ["O", 0.4315, 0.1635, 0.1464], ["O", 0.2704, 0.9695, 0.0313], ["O", 0.7432, 0.1464, 0.0108], ["O", 0.1168, 0.8797, 0.8692], ["In", 0.361, 0.7712, 0.7022], ["In", 0.3464, 0.0643, 0.9071], ["O", 0.2897, 0.7579, 0.5324], ["O", 0.1256, 0.1616, 0.8198], ["O", 0.6891, 0.1108, 0.3075], ["Hf", 0.1169, 0.1358, 0.3897], ["Hf", 0.578, 0.788, 0.2735], ["O", 0.5184, 0.5902, 0.3207], ["In", 0.7229, 0.9858, 0.0847], ["O", 0.7941, 0.9617, 0.5498], ["N", 0.6764, 0.7772, 0.6853], ["O", 0.2062, 0.4295, 0.005], ["In", 0.5235, 0.7632, 0.9583], ["Hf", 0.6222, 0.8754, 0.5626], ["O", 0.2541, 0.2945, 0.693], ["O", 0.9075, 0.8732, 0.8241], ["Hf", 0.8026, 0.9921, 0.3739], ["Hf", 0.005, 0.0201, 0.8362], ["In", 0.0378, 0.4683, 0.0455], ["In", 0.3937, 0.3298, 0.0671], ["O", 0.9866, 0.4466, 0.4618], ["Hf", 0.4079, 0.5857, 0.1835], ["N", 0.9944, 0.5598, 0.1939], ["O", 0.1155, 0.804, 0.1464], ["In", 0.1478, 0.6471, 0.2432], ["In", 0.9542, 0.1597, 0.156], ["Hf", 0.5128, 0.0817, 0.2855], ["O", 0.2966, 0.2293, 0.9565], ["Hf", 0.9824, 0.6058, 0.5292], ["O", 0.51, 0.244, 0.3553], ["O", 0.4273, 0.6057, 0.6476], ["O", 0.019, 0.5685, 0.6995], ["O", 0.8745, 0.1216, 0.7877], ["O", 0.5531, 0.438, 0.7418], ["N", 0.7496, 0.4246, 0.3088], ["O", 0.6056, 0.0274, 0.657], ["O", 0.1539, 0.9509, 0.4077], ["O", 0.6266, 0.4667, 0.5331], ["N", 0.9144, 0.8507, 0.3575], ["O", 0.0202, 0.3851, 0.8801], ["O", 0.4421, 0.512, 0.0222], ["O", 0.7614, 0.5321, 0.6939], ["O", 0.5471, 0.3195, 0.9779], ["O", 0.4684, 0.2588, 0.6123], ["In", 0.6024, 0.478, 0.9191], ["O", 0.287, 0.0782, 0.5242], ["O", 0.575, 0.6908, 0.5065], ["In", 0.8822, 0.2508, 0.9224], ["In", 0.9352, 0.2919, 0.5262], ["O", 0.3055, 0.4556, 0.8041], ["O", 0.9785, 0.1044, 0.9864], ["O", 0.8636, 0.0086, 0.1935], ["In", 0.7564, 0.7707, 0.8416], ["O", 0.2719, 0.6602, 0.096], ["O", 0.5023, 0.7243, 0.1297], ["O", 0.7754, 0.3983, 0.8946], ["O", 0.3753, 0.4175, 0.215], ["O", 0.8284, 0.6234, 0.4597], ["O", 0.9552, 0.0635, 0.4268], ["O", 0.991, 0.2476, 0.317], ["Hf", 0.6147, 0.1842, 0.9109], ["Hf", 0.333, 0.9184, 0.4451], ["O", 0.1035, 0.073, 0.2111], ["O", 0.3348, 0.0643, 0.7353], ["In", 0.9972, 0.9094, 0.5248], ["N", 0.613, 0.6424, 0.8603], ["Hf", 0.4032, 0.641, 0.4633], ["O", 0.5175, 0.0537, 0.9178], ["Hf", 0.4555, 0.0909, 0.609], ["Hf", 0.7019, 0.366, 0.6584], ["In", 0.89, 0.6885, 0.2926], ["Hf", 0.6796, 0.5567, 0.3933], ["N", 0.354, 0.7622, 0.8836], ["O", 0.0111, 0.7648, 0.622], ["O", 0.8801, 0.3512, 0.6895], ["O", 0.0638, 0.6686, 0.3998], ["Hf", 0.3973, 0.4086, 0.6613], ["O", 0.5858, 0.9442, 0.1924], ["O", 0.6793, 0.8576, 0.9771], ["In", 0.9255, 0.4119, 0.2835], ["In", 0.7652, 0.1049, 0.6529], ["O", 0.2998, 0.6121, 0.3204]]}, "structure_after_r2scan": {"lattice_angstrom": [[11.762, -0.033, 0.063], [-0.033, 11.655, 0.006], [0.063, 0.006, 11.764]], "sites_fractional": [["Hf", 0.8959, 0.4815, 0.7866], ["O", 0.7161, 0.6868, 0.2645], ["In", 0.0414, 0.9135, 0.26], ["O", 0.8914, 0.641, 0.8697], ["In", 0.3644, 0.3378, 0.3715], ["Hf", 0.02, 0.7323, 0.7967], ["Hf", 0.1914, 0.3247, 0.8605], ["O", 0.058, 0.0122, 0.6679], ["O", 0.0957, 0.2214, 0.5385], ["N", 0.7605, 0.2395, 0.5262], ["O", 0.2479, 0.2193, 0.3134], ["In", 0.6836, 0.2792, 0.3704], ["In", 0.2752, 0.0888, 0.1657], ["O", 0.483, 0.0309, 0.4471], ["O", 0.4412, 0.8958, 0.6015], ["O", 0.6694, 0.8853, 0.3925], ["O", 0.1241, 0.655, 0.9207], ["In", 0.3013, 0.5778, 0.9321], ["O", 0.3562, 0.9881, 0.2839], ["Hf", 0.1836, 0.1363, 0.6609], ["O", 0.4356, 0.7965, 0.37], ["O", 0.9428, 0.3297, 0.0942], ["Hf", 0.6092, 0.6164, 0.6723], ["Hf", 0.2052, 0.8058, 0.998], ["O", 0.6653, 0.2283, 0.7573], ["O", 0.3616, 0.4597, 0.4986], ["O", 0.4347, 0.163, 0.1449], ["O", 0.2672, 0.968, 0.03], ["O", 0.7374, 0.1472, 0.0121], ["O", 0.1179, 0.8736, 0.8672], ["In", 0.3603, 0.7725, 0.7043], ["In", 0.3405, 0.0631, 0.9028], ["O", 0.2896, 0.7569, 0.5351], ["O", 0.127, 0.1576, 0.8253], ["O", 0.6893, 0.1114, 0.3005], ["Hf", 0.1264, 0.1307, 0.3963], ["Hf", 0.5794, 0.7904, 0.2745], ["O", 0.52, 0.5914, 0.3223], ["In", 0.7288, 0.9863, 0.089], ["O", 0.7965, 0.9603, 0.552], ["N", 0.6765, 0.7788, 0.6885], ["O", 0.2046, 0.4305, 0.0065], ["In", 0.5235, 0.7661, 0.9596], ["Hf", 0.6233, 0.8747, 0.564], ["O", 0.2526, 0.2956, 0.697], ["O", 0.9092, 0.8671, 0.829], ["Hf", 0.804, 0.9972, 0.3746], ["Hf", 0.0036, 0.018, 0.8395], ["In", 0.038, 0.489, 0.0323], ["In", 0.3955, 0.3289, 0.0678], ["O", 0.9894, 0.4496, 0.4558], ["Hf", 0.4105, 0.5859, 0.1857], ["N", 0.9956, 0.5661, 0.1897], ["O", 0.1142, 0.8039, 0.1474], ["In", 0.1502, 0.6468, 0.2443], ["In", 0.963, 0.1636, 0.1601], ["Hf", 0.5118, 0.0828, 0.283], ["O", 0.2923, 0.2261, 0.9633], ["Hf", 0.9839, 0.6062, 0.527], ["O", 0.5117, 0.2463, 0.3516], ["O", 0.4269, 0.6056, 0.6492], ["O", 0.0199, 0.5661, 0.6975], ["O", 0.8704, 0.1169, 0.7945], ["O", 0.5527, 0.4373, 0.7403], ["N", 0.7551, 0.428, 0.3069], ["O", 0.6051, 0.0319, 0.6501], ["O", 0.154, 0.946, 0.4074], ["O", 0.6251, 0.466, 0.5283], ["N", 0.9105, 0.8531, 0.36], ["O", 0.0205, 0.385, 0.8769], ["O", 0.4458, 0.5105, 0.0255], ["O", 0.7588, 0.5288, 0.6934], ["O", 0.5423, 0.3133, 0.9677], ["O", 0.4676, 0.2606, 0.6099], ["In", 0.6049, 0.4748, 0.9181], ["O", 0.2777, 0.0805, 0.5213], ["O", 0.5758, 0.6937, 0.5091], ["In", 0.8799, 0.2498, 0.9313], ["In", 0.9349, 0.2904, 0.5128], ["O", 0.3082, 0.4546, 0.809], ["O", 0.9759, 0.1023, 0.9908], ["O", 0.8673, 0.0114, 0.1966], ["In", 0.7568, 0.7668, 0.8449], ["O", 0.2752, 0.6621, 0.0987], ["O", 0.5055, 0.725, 0.1308], ["O", 0.7791, 0.3983, 0.8986], ["O", 0.3767, 0.4167, 0.2161], ["O", 0.8293, 0.6243, 0.4601], ["O", 0.9585, 0.0663, 0.4293], ["O", 0.9935, 0.2505, 0.3198], ["Hf", 0.6125, 0.1766, 0.9066], ["Hf", 0.3311, 0.9178, 0.4429], ["O", 0.1071, 0.0738, 0.2159], ["O", 0.3307, 0.0628, 0.7312], ["In", 0.9887, 0.91, 0.5294], ["N", 0.6117, 0.6423, 0.8613], ["Hf", 0.4037, 0.641, 0.4648], ["O", 0.5116, 0.0471, 0.9082], ["Hf", 0.4539, 0.0913, 0.6068], ["Hf", 0.6986, 0.3634, 0.65], ["In", 0.8921, 0.6908, 0.2916], ["Hf", 0.6822, 0.5582, 0.3917], ["N", 0.353, 0.76, 0.8849], ["O", 0.009, 0.7644, 0.6246], ["O", 0.8766, 0.3477, 0.6803], ["O", 0.0641, 0.6749, 0.3982], ["Hf", 0.3959, 0.4099, 0.6632], ["O", 0.5855, 0.9448, 0.1905], ["O", 0.6825, 0.858, 0.9802], ["In", 0.9308, 0.414, 0.274], ["In", 0.7684, 0.1067, 0.6536], ["O", 0.3008, 0.6117, 0.3226]]}, "run_times": ["r²SCAN and HSE06 on the channel's crystal in our DFT code (8 atoms): 8 s on 16 vCPUs (Intel Xeon).", "melt, quench and vibrations of the glass with PET-MAD, 6 runs (112 atoms): 1,562 to 2,369 s each on 4 vCPUs (AMD EPYC, Intel Xeon).", "r²SCAN relaxation of the glass in our DFT code, 6 runs (112 atoms): 341 to 787 s each on 16 vCPUs (Intel Xeon).", "levels of the glass in our DFT code, once with HSE06 and twice with dielectric-dependent PBE0, 6 runs (112 atoms): 690 to 1,390 s each on 16 vCPUs (Intel Xeon).", "melt and quench of the insulator on the channel with PET-MAD, 10 runs (281 atoms): 722 to 1,488 s each on 16 vCPUs (AMD EPYC, Intel Xeon).", "r²SCAN relaxation of the stack in our DFT code, 10 runs (377 atoms): 362 to 804 s each on 16 vCPUs (Intel Xeon)."]}